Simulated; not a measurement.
{"property": "binding energies and charge levels of a defect pair", "host": "α-Al₂O₃", "formula": "Al2O3", "space_group": "R-3c", "defect": "N on a site of O next to a vacancy of Al", "symbol": "N_O–v_Al", "method": "The defects' values and the gaps are calculated by DFT, and not measured. The main ones are the hybrid HSE06's, with PBE0's and r²SCAN's beside them where those were obtained. The program is the DFT code (and for some runs version 0.2.0), a plane-wave PAW code, at 420 eV, with one mean-value k-point in each supercell. In every functional the cell is held at r²SCAN's lattice, and the host's sites and the distances between them are r²SCAN's. At each charge r²SCAN relaxed many starts in the small cell (sites, bonds made or broken, spins and random moves), and the best of those in the main cell. HSE06 then relaxed the best few at the charges that might be stable, with further starts where a carrier might settle on one atom. PBE0, whose gap is wider, relaxed HSE06's lowest states again. Charged cells have Kumagai and Oba's correction (Phys. Rev. B 89, 195205), by our own code, with the static permittivity. Band edges are the perfect crystal's in the same functional, a hybrid's from a coarse mesh plus r²SCAN's change to a fine one, and they aren't shifted to the measured gap. As a check of the size, r²SCAN's lowest structures were relaxed again in the large cell. There is no spin–orbit coupling, dispersion term or vibrational energy. Each run's spin is collinear and fixed. Open shells with no net spin were tried only on dangling bonds in a covalent crystal, or where some moments had turned over by themselves. Holes on separate anions were mostly tried only with parallel spins, so their net spin is undecided.", "known_error": "Against 60 measured levels of pairs, most of them in Si and none a deep one in an oxide, this method's HSE06 missed by 0.09 eV on average and by at most 0.42, so close levels or spins may be in the wrong order, and 14 of the 60 came out metastable or at or beyond a band's edge. Against 18 measured binding energies HSE06 missed by 0.21 eV on average and by at most 0.74, nearly always binding too strongly. Other functionals' values weren't checked against measurements. Levels in wide-gap oxides and nitrides are probably less sure, since they move with the share of exact exchange. The large cell moved about 95% of r²SCAN's levels and bindings by 0.09 eV or less, though it tends to move a layered host's further. Searching 61 defects again, with three times the random moves, found a lower state in HSE06 for 5 of them, by 0.2 to 0.5 eV, and at 7 of 183 stable charges.", "definitions": "The two parts are nearest neighbours of their kinds of site, and an interstitial lies beside its partner or on an atom beside it. A binding energy is the separate parts' energy less the pair's, so it's positive where they attract. At a fixed charge the parts share it in the cheapest way that their counted states allow, which may leave a hole (h⁺) or an electron (e⁻) to the crystal. At a given Fermi level each has its own stable charge, and electrons come and go at that level. A neutral defect is the lowest of its neutral state and its charged ones with their carriers given to the crystal, at the band's edge or self-trapped. Each charge has the lowest sites, shape and spin that were found for it, so a level may join states on unlike sites. Levels are thermodynamic. Stable charges, structures and unlabelled values are HSE06's. A level at or just beyond an edge is of a localised state, and may lie inside the real gap, above all where HSE06's is too narrow. Another functional's values are for the same charges, from its own valence band, and may lie outside its own gap. They're left out where no such state was obtained in it, or its lowest isn't counted. A state isn't counted if a carrier has over 30% of its weight spread on the far half of the atoms, so shallow, hydrogen-like levels are missing, and such a donor or acceptor shows as charged across the gap. Nor is one in which the host breaks down at an extreme charge, by joining its anions with more holes than the parts bring or by further atoms leaving their sites, though most that have a milder charge's shape do count, as do most pairs with v_O at +2. Such states weren't searched in full. A state's energy is its cell's less the perfect cell's, with its electrons exchanged at the valence band's top and no reservoir for its atoms. Its nearest atoms are in Å from its middle. An atom's moment is the spin in its share of the cell, which can be a neighbour's dangling bond's. A small v is a vacancy.", "notes_with_values_in_HSE06_unless_they_name_another_method": ["Some of these results are doubtful; see the notes after them."], "band_gap_eV": {"HSE06": 8.11, "PBE0": 8.86, "r2SCAN": 7.14}, "binding_energies": {"at_fixed_charge": [{"reaction": "N_O(+3) + v_Al(+1) → N_O–v_Al(+4)", "binding_eV": {"HSE06": 5.85, "PBE0": 5.84, "r2SCAN": 5.21, "r2SCAN_in_the_large_cell": 5.15}}, {"reaction": "N_O(+2) + v_Al(0) → N_O–v_Al(+2)", "binding_eV": {"HSE06": 5.61, "PBE0": 5.62}}, {"reaction": "N_O(+1) + v_Al(0) → N_O–v_Al(+1)", "doubt": "Undecided, since in HSE06 it would move by +1.2 eV with the rearranged states that aren't counted.", "binding_eV": {"HSE06": 4.72, "PBE0": 4.73}}, {"reaction": "N_O(0) + v_Al(0) → N_O–v_Al(0)", "binding_eV": {"HSE06": 3.69, "PBE0": 3.7, "r2SCAN": 3.11, "r2SCAN_in_the_large_cell": 3.09}}, {"reaction": "N_O(0) + v_Al(-1) → N_O–v_Al(-1)", "binding_eV": {"HSE06": 2.7, "PBE0": 2.71, "r2SCAN": 2.15, "r2SCAN_in_the_large_cell": 2.14}}, {"reaction": "N_O(0) + v_Al(-3) → N_O–v_Al(-3)", "binding_eV": {"HSE06": 0.19, "PBE0": 0.2, "r2SCAN": 0.17, "r2SCAN_in_the_large_cell": 0.14}}, {"reaction": "N_O(-1) + v_Al(-3) → N_O–v_Al(-4)", "binding_eV": {"HSE06": -1.21, "PBE0": -1.21, "r2SCAN": -1.21, "r2SCAN_in_the_large_cell": -1.2}}], "by_fermi_level_in_HSE06": [{"fermi_level": "the valence band's top", "reaction": "N_O(+4) + v_Al(+3) + 3 e⁻ → N_O–v_Al(+4)", "binding_eV": {"HSE06": 4.93}}, {"fermi_level": "mid-gap", "reaction": "N_O(-1) + v_Al(-3) → N_O–v_Al(-3) + e⁻", "binding_eV": {"HSE06": -0.92}}, {"fermi_level": "the conduction band's bottom", "reaction": "N_O(-1) + v_Al(-3) → N_O–v_Al(-4)", "binding_eV": {"HSE06": -1.21}}], "between_neutral_defects_in_HSE06": {"binding_eV": {"HSE06": 3.69}, "with_their_carriers_in_the_crystal": []}}, "stable_charges_in_HSE06": [4, 2, 1, 0, -1, -3, -4], "charge_transition_levels": [{"transition": "(+4/+2)", "above_valence_band_eV": {"HSE06": 1.15, "PBE0": 1.53}, "below_conduction_band_in_HSE06_eV": 6.96}, {"transition": "(+2/+1)", "above_valence_band_eV": {"HSE06": 2.0, "PBE0": 2.39}, "below_conduction_band_in_HSE06_eV": 6.1}, {"transition": "(+1/0)", "above_valence_band_eV": {"HSE06": 2.3, "PBE0": 2.67}, "below_conduction_band_in_HSE06_eV": 5.81}, {"transition": "(0/-1)", "above_valence_band_eV": {"HSE06": 2.5, "PBE0": 2.9, "r2SCAN": 1.75, "r2SCAN_in_the_large_cell": 1.74}, "below_conduction_band_in_HSE06_eV": 5.6}, {"transition": "(-1/-3)", "above_valence_band_eV": {"HSE06": 3.02, "PBE0": 3.41, "r2SCAN": 2.15, "r2SCAN_in_the_large_cell": 2.11}, "below_conduction_band_in_HSE06_eV": 5.08}, {"transition": "(-3/-4)", "above_valence_band_eV": {"HSE06": 4.34, "PBE0": 4.73, "r2SCAN": 3.62, "r2SCAN_in_the_large_cell": 3.57}, "below_conduction_band_in_HSE06_eV": 3.77}], "levels_of_metastable_charges_between": [{"transition": "(+4/+3)", "above_valence_band_eV": {"HSE06": 1.51}, "below_conduction_band_in_HSE06_eV": 6.6}, {"transition": "(+3/+2)", "above_valence_band_eV": {"HSE06": 0.79}, "below_conduction_band_in_HSE06_eV": 7.32}, {"transition": "(-1/-2)", "above_valence_band_eV": {"HSE06": 3.15, "r2SCAN": 2.13}, "below_conduction_band_in_HSE06_eV": 4.95}, {"transition": "(-2/-3)", "above_valence_band_eV": {"HSE06": 2.89, "r2SCAN": 2.18}, "below_conduction_band_in_HSE06_eV": 5.22}], "parts_alone": {"N_O": {"stable_charges_in_HSE06": [4, 3, 2, 1, 0, -1], "charge_transition_levels": [{"transition": "(+4/+3)", "above_valence_band_eV": {"HSE06": 0.18, "PBE0": 0.57, "r2SCAN": -0.63, "r2SCAN_in_the_large_cell": -0.61}, "below_conduction_band_in_HSE06_eV": 7.92}, {"transition": "(+3/+2)", "above_valence_band_eV": {"HSE06": 0.97, "PBE0": 1.35, "r2SCAN": -0.07, "r2SCAN_in_the_large_cell": -0.07}, "below_conduction_band_in_HSE06_eV": 7.14}, {"transition": "(+2/+1)", "above_valence_band_eV": {"HSE06": 1.11, "PBE0": 1.5, "r2SCAN": 0.1, "r2SCAN_in_the_large_cell": 0.1}, "below_conduction_band_in_HSE06_eV": 7.0}, {"transition": "(+1/0)", "above_valence_band_eV": {"HSE06": 1.27, "PBE0": 1.65, "r2SCAN": 0.53, "r2SCAN_in_the_large_cell": 0.54}, "below_conduction_band_in_HSE06_eV": 6.84}, {"transition": "(0/-1)", "above_valence_band_eV": {"HSE06": 2.94, "PBE0": 3.32, "r2SCAN": 2.23, "r2SCAN_in_the_large_cell": 2.23}, "below_conduction_band_in_HSE06_eV": 5.17}]}, "v_Al": {"stable_charges_in_HSE06": [3, 2, 1, 0, -1, -2, -3], "charge_transition_levels": [{"transition": "(+3/+2)", "above_valence_band_eV": {"HSE06": 0.02, "PBE0": 0.39}, "below_conduction_band_in_HSE06_eV": 8.09}, {"transition": "(+2/+1)", "above_valence_band_eV": {"HSE06": 0.72, "PBE0": 1.1}, "below_conduction_band_in_HSE06_eV": 7.39}, {"transition": "(+1/0)", "above_valence_band_eV": {"HSE06": 1.1, "PBE0": 1.48, "r2SCAN": 0.3, "r2SCAN_in_the_large_cell": 0.31}, "below_conduction_band_in_HSE06_eV": 7.01}, {"transition": "(0/-1)", "above_valence_band_eV": {"HSE06": 1.52, "PBE0": 1.9, "r2SCAN": 0.79, "r2SCAN_in_the_large_cell": 0.79}, "below_conduction_band_in_HSE06_eV": 6.59}, {"transition": "(-1/-2)", "above_valence_band_eV": {"HSE06": 1.65, "PBE0": 2.03, "r2SCAN": 1.02, "r2SCAN_in_the_large_cell": 0.95}, "below_conduction_band_in_HSE06_eV": 6.46}, {"transition": "(-2/-3)", "above_valence_band_eV": {"HSE06": 1.89, "PBE0": 2.27, "r2SCAN": 1.31, "r2SCAN_in_the_large_cell": 1.26}, "below_conduction_band_in_HSE06_eV": 6.21}]}}, "states": [{"method": "HSE06", "charge": 5, "stable_for_fermi_levels_eV": null, "net_spin_μB": 1, "structure": "One N lies 0.87 Å from a 6-fold site of Al, with 3 O at 1.21 to 1.27 Å. A 4-fold site of O is empty, 2.66 Å from the N. Of the host's other atoms, these have drawn apart: Al–O from 1.97 to 2.61 Å and Al–O from 1.86 to 2.56 Å. Its largest moments, in μB, are 0.68 on O and 0.26 on O.", "energy_eV": {"HSE06": 727.881}, "of_which_Kumagai_Oba_correction_eV": 3.512}, {"method": "HSE06", "charge": 4, "stable_for_fermi_levels_eV": [0.0, 1.15], "net_spin_μB": 0, "structure": "One N lies 0.91 Å from a 6-fold site of Al, with 3 O at 1.19 to 1.29 Å. A 4-fold site of O is empty, 2.67 Å from the N. Of the host's other atoms, these have drawn apart: O–Al from 1.97 to 2.70 Å and O–Al from 1.86 to 2.48 Å.", "energy_eV": {"HSE06": 727.478}, "of_which_Kumagai_Oba_correction_eV": 2.187, "nearest_atoms": ["N 0.75 -1.03 0.39", "O -0.27 -1.19 -0.19", "O 1.73 -0.45 -0.14", "O 0.92 -1.64 1.51", "Al 0.31 2.58 -1.36", "Al -2.34 1.05 -1.82", "Al -2.29 0.98 1.11", "O -2.82 2.20 -0.40", "O 1.55 -3.13 -0.42", "O -2.83 -0.21 -0.37", "O 0.92 0.96 1.88", "Al 0.14 -3.42 0.95", "O -1.24 2.37 -2.49"], "next_state_found": {"method": "HSE06", "higher_by_eV": {"HSE06": 1.63}, "net_spin_μB": 2, "structure": "One O lies 0.92 Å from a 6-fold site of Al, with 1 N at 1.18 Å, 5 O at 2.09 to 2.62 Å and 1 Al at 2.58 Å. One N lies 0.93 Å from a 6-fold site of Al, with 2 O at 1.18 to 1.33 Å. A 4-fold site of O is empty, 1.92 Å from the O and 1.38 Å from the N. A 4-fold site of O is empty, 1.06 Å from the O and 2.08 Å from the N. The two empty sites are 2.87 Å apart. Those two atoms are 1.18 Å apart. Its largest moments, in μB, are 0.78 on O, 0.68 on O and 0.25 on O."}}, {"method": "HSE06", "charge": 3, "stable_for_fermi_levels_eV": null, "net_spin_μB": 1, "structure": "One N lies 0.97 Å from a 6-fold site of Al, with 2 O at 1.18 to 1.36 Å. A 4-fold site of O is empty, 1.36 Å from the N. Of the host's other atoms, these have drawn apart: O–O from 1.86 to 2.47 Å, O–O from 1.97 to 3.04 Å and O–O from 1.97 to 2.57 Å. Its largest moments, in μB, are 0.77 on O.", "energy_eV": {"HSE06": 728.989}, "of_which_Kumagai_Oba_correction_eV": 1.122}, {"method": "HSE06", "charge": 2, "stable_for_fermi_levels_eV": [1.15, 2.0], "net_spin_μB": 0, "structure": "One N lies 0.94 Å from a 6-fold site of Al, with 2 O at 1.19 to 1.34 Å. A 4-fold site of O is empty, 1.47 Å from the N. Of the host's other atoms, these have drawn apart: Al–O from 1.86 to 2.65 Å and O–Al from 1.97 to 2.59 Å.", "energy_eV": {"HSE06": 729.774}, "of_which_Kumagai_Oba_correction_eV": 0.447, "nearest_atoms": ["N -0.08 -0.59 -0.43", "O 0.08 -1.62 0.15", "O -0.76 -0.84 -1.56", "Al 0.88 1.96 1.84", "Al 0.92 1.87 -1.06", "Al -1.81 0.46 1.42", "O 0.09 2.99 0.44", "O 2.18 1.79 0.39", "O 1.55 0.43 -1.89", "O -2.33 -1.04 0.46", "Al -1.77 -2.38 -0.93", "O -0.83 1.68 2.53"], "next_state_found": {"method": "HSE06", "higher_by_eV": {"HSE06": 0.09}, "net_spin_μB": 0, "structure": "One N lies 0.98 Å from a 6-fold site of Al, with 2 O at 1.21 to 1.31 Å. A 4-fold site of O is empty, 1.59 Å from the N. Of the host's other atoms, these have drawn apart: Al–O from 1.97 to 2.57 Å."}}, {"method": "HSE06", "charge": 1, "stable_for_fermi_levels_eV": [2.0, 2.3], "net_spin_μB": 1, "structure": "One N lies between the sites, with 2 O at 1.37 to 1.38 Å and 1 Al at 2.24 Å. A 6-fold site of Al is empty, 1.00 Å from the N. A 4-fold site of O is empty, 1.45 Å from the N. The two empty sites are 1.86 Å apart. Its largest moments, in μB, are 0.70 on N and 0.14 on O.", "energy_eV": {"HSE06": 731.777}, "of_which_Kumagai_Oba_correction_eV": 0.062, "nearest_atoms": ["N 0.03 -0.09 -0.55", "O -0.87 0.50 -1.39", "O 1.02 -0.55 -1.38", "O -0.32 2.34 0.72", "O 2.25 0.57 0.76", "Al 0.59 -2.17 1.67", "O 1.19 2.02 -1.66", "Al -2.11 -0.75 -0.67", "Al -2.06 -0.63 2.15", "O -2.57 0.54 0.67", "O -2.57 -1.89 0.72", "O -0.99 -1.98 2.79", "Al 0.50 0.83 -2.88", "O -1.22 -2.14 -1.46"], "next_state_found": {"method": "HSE06", "higher_by_eV": {"HSE06": 0.12}, "net_spin_μB": 1, "structure": "One N lies between the sites, with 2 O at 1.32 to 1.38 Å and 1 Al at 2.09 Å. A 4-fold site of O is empty, 1.52 Å from the N. A 6-fold site of Al is empty, 1.09 Å from the N. The two empty sites are 1.97 Å apart. Its largest moments, in μB, are 0.64 on N and 0.22 on O."}}, {"method": "HSE06", "charge": 0, "stable_for_fermi_levels_eV": [2.3, 2.5], "net_spin_μB": 2, "structure": "One N lies 0.93 Å from a 6-fold site of Al, with 1 O at 1.31 Å. A 4-fold site of O is empty, 1.44 Å from the N. Its largest moments, in μB, are 1.53 on N and 0.21 on O.", "energy_eV": {"HSE06": 734.077}, "of_which_Kumagai_Oba_correction_eV": 0, "nearest_atoms": ["N 0.49 0.52 0.03", "O 1.75 0.91 -0.04", "Al -2.35 -0.35 -1.01", "Al 0.34 -1.80 1.44", "Al 0.31 -1.88 -1.45", "O -0.81 2.49 -0.08", "O -0.47 -2.91 -0.04", "O 1.01 -0.43 2.28", "O 1.67 -1.79 -0.04", "O 1.15 -0.46 -2.21", "O -1.40 -1.62 -2.13", "Al 2.66 -0.50 -0.94"], "next_state_found": {"method": "HSE06", "higher_by_eV": {"HSE06": 0.04}, "net_spin_μB": 2, "structure": "One N lies between the sites, with 1 O at 1.29 Å. A 6-fold site of Al is empty, 1.37 Å from the N. A 4-fold site of O is empty, 1.08 Å from the N. The two empty sites are 1.86 Å apart. Its largest moments, in μB, are 1.44 on N and 0.26 on O."}}, {"method": "HSE06", "charge": -1, "stable_for_fermi_levels_eV": [2.5, 3.02], "net_spin_μB": 1, "structure": "One N lies 0.85 Å from a 4-fold site of O, with 1 O at 1.41 Å and 2 Al at 2.00 to 2.01 Å. A 6-fold site of Al is empty, 1.62 Å from the N. Its largest moments, in μB, are 0.82 on N.", "energy_eV": {"HSE06": 736.582}, "of_which_Kumagai_Oba_correction_eV": 0.275, "nearest_atoms": ["N -0.22 -0.78 0.08", "O 0.68 -0.71 -1.00", "O -0.54 2.39 0.80", "Al 0.34 -2.00 1.57", "Al -2.06 -0.50 -0.68", "O 2.04 0.60 0.85", "O 0.97 2.06 -1.54", "O -1.37 0.82 -1.61", "O -1.48 -2.13 -1.47", "Al 0.12 0.89 -2.65", "Al 0.21 3.33 -0.55"], "next_state_found": {"method": "HSE06", "higher_by_eV": {"HSE06": 1.09}, "net_spin_μB": 1, "structure": "One Al lies between the sites, with 6 O at 1.91 to 1.94 Å. One N lies 0.90 Å from a 4-fold site of O, with 1 O at 1.44 Å and 2 Al at 1.86 to 1.98 Å. A 6-fold site of Al is empty, 1.95 Å from the Al and 6.14 Å from the N. A 6-fold site of Al is empty, 1.90 Å from the Al and 2.85 Å from the N. The two empty sites are 3.85 Å apart. Those two atoms are 4.36 Å apart. Its largest moments, in μB, are 0.74 on N."}}, {"method": "HSE06", "charge": -2, "stable_for_fermi_levels_eV": null, "net_spin_μB": 2, "structure": "One Al lies between the sites, with 6 O at 1.91 to 1.93 Å. One N lies on a 4-fold site of O, with 3 Al at 1.87 to 2.16 Å. A 6-fold site of Al is empty, 1.92 Å from the Al and 5.43 Å from the N. A 6-fold site of Al is empty, 1.93 Å from the Al and 2.10 Å from the N. The two empty sites are 3.85 Å apart. Those two atoms are 3.64 Å apart. Its largest moments, in μB, are 1.62 on N.", "energy_eV": {"HSE06": 739.736}, "of_which_Kumagai_Oba_correction_eV": 0.898}, {"method": "HSE06", "charge": -3, "stable_for_fermi_levels_eV": [3.02, 4.34], "net_spin_μB": 1, "structure": "One Al lies between the sites, with 6 O at 1.91 to 1.92 Å. One N lies on a 4-fold site of O, with 3 Al at 1.82 to 1.89 Å. A 6-fold site of Al is empty, 1.93 Å from the Al and 5.51 Å from the N. A 6-fold site of Al is empty, 1.92 Å from the Al and 2.12 Å from the N. The two empty sites are 3.85 Å apart. Those two atoms are 3.70 Å apart. Its largest moments, in μB, are 0.86 on N.", "energy_eV": {"HSE06": 742.626}, "of_which_Kumagai_Oba_correction_eV": 1.768, "nearest_atoms": ["Al -0.19 -0.34 0.84", "N 0.57 1.01 -2.52", "Al -0.20 2.32 -1.51", "Al 2.24 1.03 -3.28", "Al -0.20 -0.37 -3.56", "O 1.46 -0.44 -0.14", "O 0.74 1.03 1.81", "O -1.12 -1.71 -0.13", "O -0.92 1.16 -0.11", "O 0.54 -1.82 1.80", "O -1.84 -0.22 1.81", "O -0.97 -1.67 4.20", "O 1.35 -0.35 4.20", "O -0.95 1.00 4.20", "O 0.57 -1.69 -2.52", "O -1.76 -0.36 -2.54", "Al -0.19 -0.34 5.21", "O 1.49 -0.23 -4.61"], "next_state_found": {"method": "HSE06", "higher_by_eV": {"HSE06": 0.36}, "net_spin_μB": 1, "structure": "One N lies on a 4-fold site of O, with 4 Al at 1.88 to 2.10 Å. One Al lies between the sites, with 5 O at 1.91 to 1.94 Å and 1 N at 1.95 Å. A 6-fold site of Al is empty, 3.40 Å from the N and 1.91 Å from the Al. A 6-fold site of Al is empty, 1.83 Å from the N and 1.94 Å from the Al. The two empty sites are 3.85 Å apart. Those two atoms are 1.95 Å apart. Its largest moments, in μB, are 0.78 on N."}}, {"method": "HSE06", "charge": -4, "stable_for_fermi_levels_eV": [4.34, 8.11], "net_spin_μB": 0, "structure": "One Al lies between the sites, with 1 N at 1.86 Å and 5 O at 1.94 to 1.98 Å. One N lies on a 4-fold site of O, with 4 Al at 1.82 to 1.88 Å. A 6-fold site of Al is empty, 1.98 Å from the Al and 3.35 Å from the N. A 6-fold site of Al is empty, 1.87 Å from the Al and 1.90 Å from the N. The two empty sites are 3.85 Å apart. Those two atoms are 1.86 Å apart.", "energy_eV": {"HSE06": 746.964}, "of_which_Kumagai_Oba_correction_eV": 3.083, "nearest_atoms": ["Al 0.16 0.34 -0.21", "N -0.54 -1.10 0.73", "Al -2.21 -0.99 0.03", "Al 0.20 -2.12 2.10", "Al 0.13 -2.38 -0.49", "O 0.91 1.87 -1.22", "O -1.49 0.29 -1.26", "O 1.16 -1.00 -1.26", "O -0.76 1.78 0.71", "O 1.87 0.51 0.71", "O -0.58 -0.96 -3.63", "O -0.59 1.72 -3.63", "O 1.73 0.39 -3.63", "O 0.95 1.73 3.10", "O -1.36 0.39 3.13", "O 0.99 -0.94 3.14", "Al 0.19 0.38 -4.63", "Al 0.19 0.38 4.11", "O 1.70 -2.40 0.85", "O -0.55 -3.70 0.80"], "next_state_found": {"method": "HSE06", "higher_by_eV": {"HSE06": 1.17}, "net_spin_μB": 0, "structure": "One Al lies between the sites, with 6 O at 1.90 to 1.93 Å. One N lies on a 4-fold site of O, with 3 Al at 1.73 to 1.79 Å. A 6-fold site of Al is empty, 1.93 Å from the Al and 5.46 Å from the N. A 6-fold site of Al is empty, 1.92 Å from the Al and 2.06 Å from the N. The two empty sites are 3.85 Å apart. Those two atoms are 3.64 Å apart."}}], "search": {"charges_tried": [-6, -5, -4, -3, -2, -1, 0, 1, 2, 3, 4, 5, 6], "r2SCAN_relaxations_in_the_small_cell": 867, "r2SCAN_relaxations_in_the_main_cell": 96, "HSE06_relaxations": 57}, "host_crystal": {"lattice": "relaxed in r²SCAN", "primitive_cell_Å": ["-4.7587 0.0000 0.0000", "2.3794 -4.1212 0.0000", "-2.3794 1.3737 4.3315"], "atoms_Å": ["Al -4.7587 0.0000 1.9243", "Al 0.0000 -2.7474 2.4072", "Al -2.3794 -1.3737 0.2415", "Al -2.3794 -1.3737 4.0901", "O -3.3008 0.0000 3.2487", "O -1.4579 -2.7474 1.0829", "O -3.1083 -2.8586 3.2487", "O -1.6504 0.1112 1.0829", "O -0.7289 -1.2626 3.2487", "O -4.0298 -1.4849 1.0829"], "static_permittivity_in_r2SCAN_xx_yy_zz": [9.3, 9.3, 11.3], "supercells": {"small": {"atoms": 80, "nearest_image_Å": 9.5}, "main": {"atoms": 190, "nearest_image_Å": 12.7, "matrix": [[-2, -3, -1], [0, 2, -1], [3, 0, -1]], "k_point": [0.23, -0.23, -0.25]}, "large": {"atoms": 380, "nearest_image_Å": 16.1}}}, "notes_on_the_results": {"notes_with_values_in_HSE06_unless_they_name_another_method": ["N_O–v_Al(+2) is metastable: in r²SCAN the same atoms are 1.13 eV lower as another defect, which isn't counted and wasn't itself searched. There: One N lies 0.81 Å from a 6-fold site of Al, with 2 O at 1.25 to 1.30 Å. A 4-fold site of O is empty, 1.70 Å from the N.", "N_O–v_Al(+1) is metastable: in r²SCAN the same atoms are 1.24 eV lower as another defect, which isn't counted and wasn't itself searched. There: One N lies 0.85 Å from a 6-fold site of Al, with 2 O at 1.38 to 1.42 Å. A 4-fold site of O is empty, 1.69 Å from the N. Its largest moments, in μB, are 0.73 on N and 0.11 on O.", "N_O–v_Al(+1) is metastable: in HSE06 the same atoms are 1.21 eV lower as another defect, which isn't counted and wasn't itself searched. There: One N lies 0.87 Å from a 6-fold site of Al, with 2 O at 1.36 to 1.39 Å. A 4-fold site of O is empty, 1.70 Å from the N. Its largest moments, in μB, are 0.73 on N and 0.12 on O.", "N_O–v_Al(-4) has a charge correction of 3.1 eV, so its energy is less sure.", "In HSE06, for Fermi levels from 0.40 to 1.34 eV, the atoms of N_O–v_Al are lowest at the charge +3, by up to 0.75 eV, with an atom on or near another's site. That is taken as another defect and isn't counted, so the charges that are given as stable there are only metastable. There: One N lies 0.79 Å from a 6-fold site of Al, with 3 O at 1.29 to 1.36 Å. A 4-fold site of O is empty, 2.56 Å from the N. Its largest moments, in μB, are 0.52 on N, 0.15 on O and 0.14 on O.", "In r²SCAN, at some Fermi levels, the atoms of N_O–v_Al are lower as another defect of charge +2, which isn't counted. There: One N lies 0.81 Å from a 6-fold site of Al, with 2 O at 1.25 to 1.30 Å. A 4-fold site of O is empty, 1.70 Å from the N.", "N_O(+4) has a charge correction of 2.7 eV, so its energy is less sure.", "N_O(+1) has another spin within 0.1 eV, so its spin is undecided.", "N_O(+5) has a state in which atoms of the host have joined or left their sites, which isn't counted, whether the host or a guest holds the further holes. It would lie under the less positive charges for a Fermi level below 0.24 eV.", "v_Al(+3) is metastable: in r²SCAN the same atoms are 0.75 eV lower as another defect, which isn't counted and wasn't itself searched. There: One O lies 0.86 Å from a 6-fold site of Al, with 2 O at 1.38 to 1.45 Å. A 4-fold site of O is empty, 1.73 Å from the O. Its largest moments, in μB, are 0.49 on O, 0.44 on O, 0.20 on O and 0.14 on O.", "v_Al(+3) has another spin within 0.1 eV, so its spin is undecided.", "v_Al(+3) has more bonds between the host's anions than at -3, so its further holes may be held by the rearranged host as much as by the defect.", "v_Al(+2) is metastable: in r²SCAN the same atoms are 0.35 eV lower as another defect, which isn't counted and wasn't itself searched. There: One O lies 0.87 Å from a 6-fold site of Al, with 2 O at 1.38 to 1.45 Å. A 4-fold site of O is empty, 1.74 Å from the O. Its largest moments, in μB, are 0.41 on O, 0.17 on O and 0.13 on O.", "v_Al(+2) has more bonds between the host's anions than at -3, so its further holes may be held by the rearranged host as much as by the defect.", "v_Al(+1) has more bonds between the host's anions than at -3, so its further holes may be held by the rearranged host as much as by the defect.", "v_Al(0) has another spin within 0.1 eV, so its spin is undecided.", "In r²SCAN, at some Fermi levels, the atoms of v_Al are lower as another defect of charge +2, which isn't counted. There: One O lies 0.87 Å from a 6-fold site of Al, with 2 O at 1.38 to 1.45 Å. A 4-fold site of O is empty, 1.74 Å from the O. Its largest moments, in μB, are 0.41 on O, 0.17 on O and 0.13 on O."]}, "run_times": ["search of many r²SCAN relaxations, four at a time, in the small cell, 17 runs (79 to 80 atoms): 432 to 1,593 s each on 16 vCPUs (AMD EPYC).", "r²SCAN relaxation, in the main cell, 97 runs: 32 to 262 s each on 8 vCPUs (AMD EPYC, Intel Xeon).", "HSE06 band edges, in the primitive cell (10 atoms): 9 s on 32 vCPUs (AMD EPYC).", "r²SCAN band edges, in the primitive cell, 2 runs (10 atoms): 8 to 29 s each on 32 vCPUs (AMD EPYC).", "HSE06 relaxation, in the main cell, 58 runs: 5 to 21 s each on one H100.", "r²SCAN relaxation, in the large cell: 32 s on 32 vCPUs (AMD EPYC).", "r²SCAN relaxation, in the large cell, 7 runs: 5 to 10 s each on one H100.", "PBE0 relaxation, in the main cell, 8 runs: 5 to 9 s each on one H100.", "PBE0 band edges, in the primitive cell (10 atoms): 10 s on 32 vCPUs (AMD EPYC)."]}